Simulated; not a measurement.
{"material": "amorphous Si₇₈B₂₂ oxynitride with 43% N", "nominal_atomic_percent": {"B": 8.61, "N": 26.17, "O": 34.7, "Si": 30.52}, "how_its_cells_were_made": "The learned potential PET-MAD-S 1.6 cooled 6 melts of about 100 atoms (starting temperature 3700 to 4500 K) at 100 to 120 K/ps, with its pressure corrected to DFT's, to 45% of their starting temperature, and then to 300 K in a few ps. VASP, in r²SCAN+rVV10 without spin, then relaxed each glass's atoms and volume at 0 K. Springs kept the hot anions from pairing. So fast a quench leaves more disorder than a real glass has, and the composition may really crystallise or unmix.", "cell": "Number 2 of 6. One cell's values scatter about the glass's.", "atoms_in_the_cell": {"B": 8, "N": 26, "O": 35, "Si": 31}, "structure": {"method": "A learned potential's quench, last relaxed in r²SCAN+rVV10 by our DFT code.", "cubic_cell_side_angstrom": 10.491, "positions_angstrom": {"B": [[5.54, 0.03, 9.48], [7.71, 3.09, 9.34], [5.29, 2.72, 10.17], [5.23, 7.11, 4.54], [4.06, 4.85, 0.52], [0.0, 5.84, 1.16], [1.47, 4.63, 5.57], [2.26, 9.51, 1.57]], "N": [[1.99, 9.73, 7.04], [1.41, 2.06, 6.77], [9.41, 6.49, 0.26], [10.06, 0.29, 9.03], [4.94, 7.19, 3.08], [0.47, 7.69, 6.36], [7.5, 1.52, 5.08], [6.93, 10.1, 9.25], [0.07, 5.04, 5.55], [1.62, 1.17, 3.73], [4.58, 6.1, 5.39], [0.88, 9.0, 3.75], [4.42, 3.44, 0.68], [3.21, 7.3, 7.77], [9.35, 0.45, 3.21], [4.3, 4.41, 3.32], [6.79, 4.5, 4.3], [1.11, 10.39, 1.28], [4.96, 1.32, 9.85], [6.32, 3.52, 9.52], [10.17, 0.07, 5.94], [1.98, 0.83, 9.13], [8.81, 3.86, 9.91], [6.4, 7.94, 4.71], [2.38, 4.82, 6.73], [0.01, 6.7, 2.32]], "O": [[10.08, 2.41, 4.89], [4.52, 9.54, 9.26], [7.66, 9.06, 6.82], [6.48, 2.87, 2.29], [9.0, 8.51, 4.65], [9.17, 9.05, 1.37], [4.65, 5.65, 10.1], [7.15, 5.94, 9.44], [7.97, 1.92, 8.73], [8.38, 6.59, 6.18], [0.85, 7.97, 9.03], [3.31, 10.02, 2.28], [9.94, 5.99, 8.15], [3.71, 0.1, 4.87], [0.54, 4.69, 0.77], [8.31, 3.79, 6.15], [0.81, 3.76, 8.78], [6.84, 9.65, 2.45], [4.27, 1.77, 2.98], [4.01, 1.02, 7.34], [7.5, 5.02, 1.48], [2.37, 6.53, 3.6], [1.81, 3.65, 4.66], [5.03, 5.22, 7.7], [8.64, 8.17, 8.99], [4.64, 9.13, 6.65], [5.99, 7.71, 8.28], [8.27, 0.79, 0.67], [3.31, 3.09, 8.62], [7.67, 7.24, 2.41], [0.28, 2.19, 0.39], [2.12, 8.15, 1.53], [9.01, 3.99, 3.34], [3.2, 5.55, 1.34], [5.38, 3.31, 5.85]], "Si": [[5.78, 5.1, 9.1], [1.37, 7.59, 2.89], [6.98, 3.04, 5.44], [9.1, 7.51, 1.74], [0.82, 0.54, 7.6], [3.71, 5.95, 2.82], [8.12, 5.27, 0.03], [0.53, 0.07, 2.93], [9.03, 0.97, 4.9], [7.8, 8.01, 5.61], [9.9, 7.23, 9.18], [3.53, 10.29, 6.43], [7.27, 8.71, 8.34], [4.83, 3.11, 2.31], [9.94, 6.31, 6.54], [4.53, 8.39, 8.08], [10.48, 8.99, 5.26], [10.49, 3.58, 10.15], [2.0, 3.42, 7.73], [8.29, 10.31, 1.99], [9.4, 3.94, 4.94], [5.18, 4.58, 4.78], [3.52, 1.46, 8.84], [1.24, 2.17, 5.05], [1.67, 8.13, 7.56], [3.25, 0.66, 3.44], [7.45, 4.09, 2.82], [8.39, 0.57, 9.51], [3.76, 5.87, 6.91], [6.43, 8.13, 3.0], [0.77, 0.73, 10.29]]}}, "density": {"method": "The volume that VASP's r²SCAN+rVV10 gave after the learned potential's quench.", "known_error": "It was 4% from the measured density (root mean square) in 45 oxide glasses and dense films.", "g_per_cm3": 2.71}, "thermal_conductivity": {"method": "Calculated by the harmonic theory of Allen and Feldman, in r²SCAN+rVV10 without spin, by our plane-wave PAW DFT code. That relaxed the cell's atoms again at its volume, to 0.003 eV/Å, and found its force constants by perturbation theory, at 500 eV and Γ. They were interpolated to 4×4×4 wavevectors, with the long-ranged forces of the Born charges. A mode's diffusivity sums its couplings to the others by the heat flux, and we gave that sum's delta function a Gaussian's standard deviation of 1.9 meV, which is four spacings of the lower half of the modes. The modes have Bose–Einstein statistics, and the structure is frozen at every temperature. Anharmonicity, the long free paths of sound waves, any electrons' heat and a film's interfaces are left out.", "known_error": "It usually reads low, and it failed its check on films. For about 55 bulk oxide glasses at room temperature, it gave a median 0.8 of the measured value, and 0.65 to 1.1 for eight in ten. About a quarter of those were measured as diffusivities, which we multiplied by our own heat capacities. For 19 oxide and nitride films the median was 0.8 too, but that range was 0.5 to 1.6, and it predicted the changes between one laboratory's films no better than assuming none. In–Zn and In–Ga–Zn oxides read 0.45 to 0.75, and no oxide of Hf or Zr could be checked. Other temperatures are nearly unchecked, and the cold values can be much lower still, as Si₃N₄'s was at 100 K.", "at_300_k_w_per_m_k": 0.997, "along_x_y_and_z_at_300_k_w_per_m_k": [1.02, 1.06, 0.912], "by_temperature_w_per_m_k": {"100 K": 0.39, "150 K": 0.603, "200 K": 0.769, "250 K": 0.897, "300 K": 0.997, "400 K": 1.14, "500 K": 1.22, "600 K": 1.28}}, "dielectric_response": {"method": "Perturbation theory in r²SCAN+rVV10 by our DFT code, on a shifted 2×2×2 mesh, with the ions' part from the harmonic modes at Γ. One soft mode can dominate that part in a cell.", "known_error": "These weren't themselves checked against measurements. In 356 oxide cells both constants were a median 2% above those of a method in VASP, whose static constant erred by about 25% against measured oxides. That one was 1.6 to 1.8 times too high for five of nine films with much La or Zr, and only 0.4 to 0.6 of the four highest measured constants, those of Nb₂O₅, SrTa₂O₆, LaLuO₃ and a bismuth borate.", "electronic_dielectric_constant": 3.03, "static_dielectric_constant": 5.79, "mean_born_charges_e": {"B": 2.09, "N": -2.13, "O": -1.76, "Si": 3.24}}, "run_times": ["r²SCAN+rVV10 relaxation, perturbation theory with a field and Allen–Feldman sums in our DFT code (100 atoms): 343 s on 16 vCPUs (AMD EPYC)."]}